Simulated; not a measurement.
{"step": "Hf(NH2)(HF)F3* → Hf(NH2)F3* + HF*", "face": "HfN(100)", "about": "Part of a network of reactions for the thermal atomic layer deposition of HfN on itself. The slab was cut from the crystal at rev-vdW-DF2's lattice (a = 4.529 Å), and is 6.9 Å thick, with its lowest 50% of atoms held and Hf and N outermost. In rev-vdW-DF2 it had the lowest surface energy of 6 endings with the film's own formula, of 6 low-index faces that aren't polar, each in its smallest cell. In rev-vdW-DF2's tests of this slab with Cl, CO and an adatom, a finer k-mesh than the energies' moved an energy of adsorption by up to 0.02 eV (1.1%), a wider cell (where the site was the same) by 0.01 eV (0.6%), and more held layers by 0.07 eV (3.0%), where the percentages are of those energies' mean size. Its low work function can bring the program's warning of density in the vacuum, but 7.5 Å more vacuum moved the energies of NH₃, NH₂ and Br by at most 0.001 eV (0.1% of their binding). Vibrations are taken on a rigid slab, so by the reduced mass the stretch of a bond to one of its N, other than H's, can be a quarter or more too low.", "method": "Plane-wave PAW DFT in our DFT code. rev-vdW-DF2 made the structures and vibrations, from starts that learned potentials proposed, and r²SCAN+rVV10, optB88-vdW and RPBE are single points on those structures. optB88-vdW is close kin to rev-vdW-DF2, so their agreement shows little, and RPBE has no dispersion, so it binds large fragments too weakly. A star marks what is adsorbed. Each fragment is alone in its cell on a clean face, where a film that grows is crowded and rough. Energies are electronic, with no zero-point energy unless they say so. The slab is Hf40N40, with its lowest 40 atoms held, in a cell of 1.03 nm² by 25 Å, with a dipole correction. Its k-mesh is 2×2 shifted for structures and 3×3 for energies, which are extrapolated from a Gaussian smearing of 0.2 eV. Each energy had a search for lower electronic states. rev-vdW-DF2's also tested for a magnet, and the other methods have spin only where it found one. Wavenumbers are with the slab held still, so by the reduced mass the stretch of a bond to one of its atoms is too low, by up to about half where that atom is much the lighter. Reactants and products are each at their lowest found, and apart, from runs that aren't among those timed here. Atoms count as bonded within 1.22 times the sum of their covalent radii plus 0.1 Å, and hollows of different stacking aren't told apart.", "search": "The learned potential PET-MAD began 18 scans and 40 guesses with the bonds half made, and refined the lowest, which it also tried at 24 other places. Another learned potential climbed from 32 copies of the lowest tops. DFT tried 3 of the lowest paths, and a lower one may exist. Moves between sites and conformers are taken to be faster than the step. One calculator jumped between all these structures, which is the likely cause of any warning on its trajectory's energy.", "known_errors": ["Against 15 barriers of small molecules on Ru, Rh, Ir and NiAl, derived from measurements (three are those of functionals that match molecular beams, one of them RPBE), the mean absolute error was 0.41 eV (46% of the mean size) in rev-vdW-DF2, 0.50 (55%) in r²SCAN+rVV10, 0.35 (39%) in optB88-vdW and 0.16 (18%) in RPBE. On average rev-vdW-DF2 put the 7 from the gas 0.56 eV (77%) too low, the 5 splittings on the surface 0.29 eV (31%) too low and the 3 recombinations 0.28 eV (22%) too high. In rev-vdW-DF2, 29 differences between them of over 0.2 eV (0.87 on average) were 58% off, and 86% had the right sign. So rev-vdW-DF2 missed our pass mark (0.2 eV and 25%, with differences under 50% off and 85% right in sign). RPBE met it. Trends between faces are barely tested. No measured case had a halogen, a precursor or a large ligand, or was on Mo or a silicide.", "In all 26 whole reactions that were checked against tabulated enthalpies (of metal halides, carbonyls and RuO₄), all four methods put the way from the gaseous precursor to the film too far uphill, by a mean 1.6 to 1.9 eV a molecule (47% to 57% of the mean size). Their spread doesn't show this error, and how it's shared among the steps is unknown.", "A random 162 steps were searched again on PET-MAD alone, about three times as hard and from another seed. In rev-vdW-DF2 its top was over 0.1 eV lower (about 14% of a typical barrier) in 24, and that much higher in 11. Only 10 of the lower ones were converged saddles that lead to the products, and those were at most 0.5 eV lower.", "As a test of the program alone, VASP made r²SCAN+rVV10 single points on the same structures for 1099 steps of smaller fragments without spin. Its barriers differed from our DFT code's by a mean 0.004 eV (0.6% of their mean size), and by at most 0.03."], "outcome": "The top is a saddle that was converged on DFT's forces, with a negative curvature along its mode. DFT relaxations from its two sides gave the structures before and after it. Those could stop at 0.05 eV/Å, so either may be a shelf and no true minimum.", "top_above_the_reactants_eV": {"rev-vdW-DF2": 0.26, "r²SCAN+rVV10": 0.34, "optB88-vdW": 0.27, "RPBE": 0.11, "range": "0.23 eV, 94% of their mean size (0.08 eV without RPBE)"}, "rates": {"about": "By transition-state theory, at kT/h over the highest in free energy of the top and the two sides, with no tunnelling, diffusion or count of equivalent paths. Where two fragments meet, a constant is per site, and is to be multiplied by both coverages. The adsorbate's atoms vibrate harmonically on a rigid slab, with imaginary modes and those under 50 cm⁻¹ raised to that, which understates the entropy of what is loosely bound.", "°C": [200, 300, 400], "forward": {"rev-vdW-DF2_zero_point_change_to_the_top_eV": 0.0, "rev-vdW-DF2_prefactor_over_the_top_at_300_°C_per_s": "5.6e+12", "log10_rate_constant_per_s": {"rev-vdW-DF2": [10.0, 10.5, 10.8], "r²SCAN+rVV10": [9.1, 9.7, 10.2], "optB88-vdW": [9.9, 10.4, 10.8], "RPBE": [11.6, 11.8, 12.0], "range": [2.5, 2.1, 1.8], "range_without_RPBE": [0.9, 0.8, 0.6]}}}, "in_rev-vdW-DF2": {"apart": {"Hf(NH2)(HF)F3*": "Hf to 4 Hf and 1 N; F to 1 Hf (×3); N to 1 Hf", "Hf(NH2)F3*": "Hf to 4 Hf and 1 N; F to 1 Hf (×3); N to 1 Hf"}, "along_the_path": {"before": {"eV_against_the_top_on_the_structures_mesh": -0.26, "parting_Hf1–F2_Å": 2.41, "bonded": "Hf to 4 Hf and 1 N; F to 1 Hf (×3); N to 1 Hf"}, "top": {"eV_against_the_top_on_the_structures_mesh": 0.0, "parting_Hf1–F2_Å": 3.64, "bonded": "Hf to 4 Hf and 1 N; F to 1 Hf (×3); N to 1 Hf"}, "after": {"eV_against_the_top_on_the_structures_mesh": -0.45, "parting_Hf1–F2_Å": 4.48, "bonded": "Hf to 4 Hf and 1 N; F to 1 Hf (×4); N to 1 Hf"}}, "at_the_top": {"bonds_to_the_slab_Å": {"Hf1–N(s)": [2.02], "Hf1–Hf(s)": [3.15, 3.17, 3.17, 3.17], "F4–Hf(s)": [2.3], "F5–Hf(s)": [2.28], "F6–Hf(s)": [2.27], "N7–Hf(s)": [2.35]}, "own_bonds_Å": {"F2–H3": 0.95, "Hf1–F4": 2.13, "Hf1–F5": 2.06, "Hf1–F6": 2.06, "Hf1–N7": 2.16, "N7–H8": 1.02, "N7–H9": 1.02}, "bader_charge_e": -0.7, "bader_charges_e": {"Hf1": 2.29, "F2": -0.74, "H3": 0.71, "F4": -0.79, "F5": -0.77, "F6": -0.77, "N7": -1.33, "H8": 0.35, "H9": 0.35}, "work_function_eV": {"clean": 2.87, "with_it": 3.4}, "d_band_centre_of_the_bonded_atoms_when_clean_eV": 1.44, "largest_move_of_a_slab_atom_Å": 0.13, "wavenumbers_cm-1": "37i 24 71 73 109 130 150 165 182 191 240 263 287 307 392 441 446 495 499 577 639 659 687 1486 3355 3433 3574", "structure_Å": "Hf1 0.00 0.00 2.06; F2 2.70 -0.12 4.50; H3 2.61 -0.50 3.63; F4 1.90 -0.95 2.20; F5 -0.90 -1.84 2.19; F6 0.92 1.83 2.18; N7 -1.92 0.95 2.31; H8 -2.69 0.42 2.72; H9 -1.95 1.89 2.72; Hf(s) -2.11 1.05 -0.04; Hf(s) 1.04 2.10 -0.07; Hf(s) 2.09 -1.05 -0.08; Hf(s) -1.06 -2.09 -0.07; N(s) 0.00 0.00 0.03"}}, "notes": ["HF* has no energy, as it relaxed to F* + H*."], "doubts": ["Some of these results are doubtful; see the notes after them."], "notes_on_the_results": {"doubts": ["No minimum was found for HF on this face, so the barrier leaves out the products. With HF as a gas they lie 0.59 eV above the reactants in rev-vdW-DF2, and 0.33 eV above this top, so freeing it takes at least that much more."]}, "run_times": ["a search for a fragment's poses with the learned potential PET-MAD (89 atoms): 683 s on 16 vCPUs (AMD EPYC).", "a search for a step's saddles with the learned potential PET-MAD (89 atoms): 1,483 s on 16 vCPUs (AMD EPYC).", "rev-vdW-DF2 search for a saddle and its ends in our DFT code, with the learned potential PET-MAD choosing the steps, 2 runs (89 atoms): 997 to 3,078 s each on 16 vCPUs (AMD EPYC).", "rev-vdW-DF2 relaxation of a slab in our DFT code (80 atoms): 41 s on 16 vCPUs (AMD EPYC).", "rev-vdW-DF2 single point on a slab in our DFT code, with a search for lower electronic states, 3 runs (80 to 89 atoms): 50 to 641 s each on 16 vCPUs (AMD EPYC, Intel Xeon).", "r²SCAN+rVV10 single point on a slab in our DFT code, with a search for lower electronic states, 2 runs (80 to 89 atoms): 185 to 403 s each on 16 vCPUs (AMD EPYC, Intel Xeon).", "optB88-vdW single point on a slab in our DFT code, with a search for lower electronic states, 2 runs (80 to 89 atoms): 68 to 147 s each on 16 vCPUs (AMD EPYC, Intel Xeon).", "RPBE single point on a slab in our DFT code, with a search for lower electronic states, 2 runs (80 to 89 atoms): 58 to 60 s each on 16 vCPUs (AMD EPYC, Intel Xeon).", "searches for saddles and their ends with a learned potential, and not DFT (89 atoms): 10 s on one shared H100.", "rev-vdW-DF2 force constants of an adsorbate by finite differences in our DFT code, 2 runs (89 atoms): 729 to 806 s each on 16 vCPUs (AMD EPYC, Intel Xeon)."]}